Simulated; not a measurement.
{"formula": "BaCaCu2Si2", "space_group": "P-3m1", "property": "relaxed structure and formation energy", "method": {"name": "r²SCAN", "program": "dft", "known_error": "On alloys and other crystals with few anions or none in our tests, it missed measured formation enthalpies by 0.05 eV per atom and volumes by 1.5% on average. Its competing phases and elements may have used any of our builds. Put on one zero, their energies agreed within 0.13 meV per atom in nine of ten, but about one magnetic run in fifty ended in another state."}, "notes": ["A learned potential took the relaxation's first steps, and DFT finished it. No distortion of lower symmetry was looked for, except any that an order of spins or orbitals brings, so the crystal may be unstable against one.", "The hull is built from a list of measured and predicted phases of these elements, in the same method. Most of those were relaxed by a learned potential and then loosely by DFT, which in a few left the potential's cell as it was.", "In our tests the cohesive energies of 22 transition metals missed by 0.4 eV per atom on average, and a compound carries its elements' errors in proportion.", "The states at the Fermi level are averaged over about 0.1 eV.", "The formation energy is relative to bcc Ba, fcc Ca, fcc Cu and diamond Si.", "Our list of phases has no other structure of this formula, so none was compared."], "values": {"formation_energy_eV_per_atom": -0.359, "energy_above_hull_meV_per_atom": 53, "cohesive_energy_eV_per_atom": 3.9, "band_gap_eV": 0.0, "states_at_fermi_level_per_eV_per_atom": 0.69, "unenhanced_sommerfeld_coefficient_mJ_per_K2_per_mol_of_atoms": 1.63, "density_g_per_cm3": 4.44, "volume_Å3_per_atom": 22.46, "magnetic_order": "none", "dimensions_of_bonding": 3, "is_polar": false, "nearest_neighbours_Å": {"Cu–Si": 2.37, "Ca–Cu": 3.14, "Ba–Si": 3.45}, "neighbours": {"Ba": "6 Si at 3.45 Å, 6 Cu at 3.49 Å and 6 Ba at 4.10 Å", "Ca": "6 Cu at 3.14 Å and 6 Si at 3.18 Å", "Cu": "3 Si at 2.37 Å, 3 Ca at 3.14 Å and 3 Ba at 3.49 Å", "Si": "3 Cu at 2.37 Å, 3 Ca at 3.18 Å and 3 Ba at 3.45 Å"}, "lowest_mixture_of_other_formulas": [{"formula": "CaCu2Si2", "space_group": "I4/mmm", "share_of_atoms": 0.417, "formation_energy_eV_per_atom": -0.432, "structure_is_from": "the Materials Project"}, {"formula": "BaCu2Si", "space_group": "P6_3/mmc", "share_of_atoms": 0.333, "formation_energy_eV_per_atom": -0.295, "structure_is_from": "Alexandria"}, {"formula": "BaCaSi", "space_group": "Pnma", "share_of_atoms": 0.25, "formation_energy_eV_per_atom": -0.535, "structure_is_from": "the Materials Project"}], "energy_above_that_mixture_meV_per_atom": 53}, "structure": {"cell": {"a": 4.1, "c": 9.254}, "sites": [["Ba", "1a", 0, 0, 0], ["Ca", "1b", 0, 0, 0.5], ["Cu", "2d", "1/3", "2/3", 0.2768], ["Si", "2d", "1/3", "2/3", 0.7293]], "relaxed_in": "r²SCAN", "before_relaxation": {"source": "a calculated one from the Alexandria database", "space_group": "P-3m1", "cell": {"a": 4.119, "c": 9.322}, "sites": [["Ba", "1a", 0, 0, 0], ["Ca", "1b", 0, 0, 0.5], ["Cu", "2d", "1/3", "2/3", 0.2761], ["Si", "2d", "1/3", "2/3", 0.7304]]}}, "notes_on_the_results": {"notes": ["No lower state came from starting with parallel or opposed spins. The first, coarse run had moments, which died in the relaxation."]}, "run_times": {"relaxation_and_ground_state": ["The learned potential PET-MAD, first guess at the structure, which DFT may not use (6 atoms): 10 s on 4 vCPUs (Intel Xeon).", "r²SCAN single point, 11 runs: from 7 s (6 atoms, 243 k-points, light settings) to 27 s (12 atoms, 150 k-points, spin-polarised, light settings) on 4 vCPUs (AMD EPYC), summing to 2.4 min.", "r²SCAN single point, 2 runs (12 atoms, 200 k-points, spin-polarised, light settings): 15 s each on 16 vCPUs (AMD EPYC).", "r²SCAN relaxation, 3 runs (6 atoms, 4 steps): from 8 s to 11 s (both of those: 324 k-points, spin-polarised) on 16 vCPUs (AMD EPYC), summing to 27 s.", "r²SCAN single point with band energies (6 atoms, 450 k-points, bands at 206 k-points): 22 s on 4 vCPUs (AMD EPYC).", "Together these used 27 vCPU-minutes."]}}